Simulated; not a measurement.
{"formula": "Zr3TaMn8", "space_group": "Cm", "property": "magnetic ground state among collinear orders", "method": {"name": "r²SCAN", "program": "dft", "known_error": "On metals of V to Ni other than oxides and halides in our tests, it told rightly whether a magnet has a net moment or is an antiferromagnet in 82 of 96, made strong magnets' net moments 14% too large on average, and gave moments to 13 of 22 that have no magnetic order. Its competing phases and elements may have used any of our builds. Put on one zero, their energies agreed within 0.13 meV per atom in nine of ten, but about one magnetic run in fifty ended in another state."}, "notes": ["The moments are spins alone, and a site's is that within a sphere whose radius is about 0.4 of its atom's shortest bond.", "A label such as Zr1 counts that element's sites, in the structure's order.", "The values with spin–orbit coupling rest on a further run, with no atom moved and the spins started along c. All the others leave it out.", "The polarisation is averaged over about 0.1 eV.", "Moments that are too large can reverse the polarisation's sign, as they do in iron.", "In our tests r²SCAN made most magnetic metals' net moments too large, a few by over half. A weak moment can be several times too large, and even a large one may not be real.", "r²SCAN's large moments on Mn made several metals' volumes over 5% too large in our tests."], "caution": "Some of these results are doubtful; see the notes after them.", "structure": {"cell": {"a": 8.745, "b": 5.214, "c": 8.872, "beta": 108.78}, "sites": [["Zr", "2a", 0, 0, 0], ["Zr", "2a", 0.1466, 0, 0.3745], ["Zr", "2a", 0.5232, 0, 0.508], ["Ta", "2a", 0.6233, 0, 0.8751], ["Mn", "2a", 0.0747, 0, 0.6942], ["Mn", "2a", 0.3141, 0, 0.9408], ["Mn", "2a", 0.5736, 0, 0.1844], ["Mn", "2a", 0.8324, 0, 0.4366], ["Mn", "4b", 0.3212, 0.2515, 0.1837], ["Mn", "4b", 0.3252, 0.2501, 0.6926]], "relaxed_in": "r²SCAN", "starting_structure": "a calculated one, made by putting other elements into a structure from the Materials Project or the Crystallography Open Database and relaxing it with the learned potential PET-OMat"}, "values": {"magnetic_order": "ferrimagnetic", "kind_of_order_is_decided_in_this_method": false, "net_moment_μB_per_formula_unit": 4.88, "magnetisation_T": 0.3, "site_moments_μB": {"Zr1": -0.1, "Zr2": -0.22, "Zr3": -0.45, "Ta": -0.54, "Mn2": 3.14, "Mn4": 3.24, "Mn6": 3.16, "Mn1": -3.04, "Mn5": -3.04, "Mn3": 3.23}, "spin_polarisation_at_fermi_level_percent": 33, "with_spin_orbit": {"sizes_of_spin_moments_μB": {"Zr": {"from": 0.1, "to": 0.45}, "Ta": 0.52, "Mn": {"from": 3.03, "to": 3.24}}, "net_spin_moment_μB_per_formula_unit": 4.92}, "without_it_on_the_same_k_points": {"sizes_of_spin_moments_μB": {"Zr": {"from": 0.1, "to": 0.45}, "Ta": 0.54, "Mn": {"from": 3.03, "to": 3.24}}, "net_spin_moment_μB_per_formula_unit": 4.91}, "list_of_orders": [{"order": "spins opposed in all of the Mn–Mn pairs at 2.50 Å, all at 2.63 Å and none at 2.65 Å", "energy_meV_per_magnetic_atom": -12.3}, {"order": "spins opposed in all of the Mn–Mn pairs at 2.50 Å, none at 2.63 Å and none at 2.65 Å", "energy_meV_per_magnetic_atom": 0}, {"order": "the ground state's order (spins opposed in half of the Mn–Mn pairs at 2.50 Å, half at 2.63 Å and 2/3 at 2.65 Å)", "energy_meV_per_magnetic_atom": 3.8}, {"order": "spins opposed in 5/6 of the Mn–Mn pairs at 2.50 Å, 1/6 at 2.63 Å and 1/3 at 2.65 Å", "energy_meV_per_magnetic_atom": 6.3}]}, "ground_state": {"method": "r²SCAN", "program": "dft", "energy_above_hull_meV_per_atom": 47}, "notes_on_the_results": {"notes": ["By their coarse meshes of k-points, the list's energies can be several meV off.", "The crystal's relaxation began in space group R3m with 12 atoms in the primitive cell, and didn't keep that symmetry.", "The magnetic order is undecided, since the lowest states are too close to rank with confidence. One of them has a net moment of 9.3 μB per formula unit, and the values are for another. Spins are opposed in all of the Mn1–Mn2 pairs at 2.49 Å and in all of the Mn2–Mn5 pairs at 2.51 Å.", "This is the lowest state found from 49 collinear starts. The list's distances and energies, per Mn, are from rougher runs with fewer k-points, on the structure relaxed from parallel spins. With the two compared states relaxed and with the full k-points, this state lies 44 meV per Mn below the state that parallel spins led to. The order that is lowest in the list ends 11.0 meV per Mn above this one. Some spins of a parallel start turned over by themselves, so there is no relaxed parallel state to compare with. The list leaves out further states, from +8.2 up.", "By our own fit to the orders' energies, the couplings compete. So a non-collinear order, which this search leaves out, may be lower.", "This order ends lower than in the list, after a relaxation that strains the crystal by up to 3.2% and shifts atoms by up to 0.12 Å."]}}